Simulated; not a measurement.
{"formula": "Sr2ScGaO5", "space_group": "Ima2", "property": "Seebeck coefficient against doping and temperature", "of": {"carriers": "holes"}, "method": {"name": "Boltzmann equation at a constant relaxation time, on HSE06's bands with spin–orbit coupling, as our own script fitted them to its levels and r²SCAN's", "program": "The DFT code and BoltzTraP2 26.3.1"}, "notes": ["BoltzTraP2 interpolated the bands from 198 k-points that symmetry leaves distinct, and misses further points near the edges by about 2 meV.", "Each mass is that of one parabolic band with as many holes and the same conductivity or Seebeck coefficient.", "While one sign of carrier conducts, the coefficient depends on how the relaxation time changes with energy, and not on its length. The second set of values has scattering in proportion to the density of states, which in doped crystals missed measurements by more, nearly always falling short, and sometimes had the wrong sign.", "The highest power factor is sought among the dopings of 10¹⁷ to 10²¹ per cm³ that give the coefficient the carriers' own sign, and leave the Fermi level within 0.5 eV of the gap.", "Doping only moves the Fermi level in the static crystal's bands, which is crude at 10²¹ per cm³. Phonon drag and polarons are left out, and whether the crystal can be so doped or so heated isn't calculated.", "The remaining notes are on the crystal's structure and ground state.", "The gap in r²SCAN is typically 20 to 30% too narrow, by our tests."], "caution": "Some of these results are doubtful; see the notes after them.", "structure": {"cell": {"a": 15.112, "b": 5.925, "c": 5.697}, "sites": [["Sr", "8c", 0.1116, 0.0205, 0], ["Sc", "4a", 0, 0, 0.4937], ["Ga", "4b", 0.25, 0.5722, 0.0238], ["O", "4b", 0.25, 0.6592, 0.3447], ["O", "8c", 0.012, 0.7465, 0.2459], ["O", "8c", 0.1441, 0.0663, 0.4721]], "relaxed_in": "r²SCAN", "starting_structure": "a calculated one from the Materials Project"}, "values": {"net_doping_per_cm3": [1e+18, 1e+19, 1e+20, 1e+21], "seebeck_coefficient_microvolt_per_K": {"300 K": [612, 415, 224, 74], "600 K": [699, 501, 304, 119], "900 K": [741, 542, 345, 153]}, "seebeck_coefficient_with_scattering_by_density_of_states_microvolt_per_K": {"300 K": [555, 358, 173, 67], "600 K": [659, 461, 268, 95], "900 K": [704, 506, 309, 118]}, "seebeck_coefficient_by_axis_microvolt_per_K": {"a": {"300 K": [562, 366, 191, 116], "600 K": [732, 537, 349, 198], "900 K": [885, 688, 494, 325]}, "b": {"300 K": [618, 421, 228, 76], "600 K": [702, 503, 307, 124], "900 K": [744, 545, 348, 155]}, "c": {"300 K": [609, 412, 223, 73], "600 K": [697, 499, 303, 116], "900 K": [739, 541, 343, 150]}}, "conductivity_over_relaxation_time_1e18_per_ohm_m_s": {"300 K": [0.026, 0.25, 2.4, 20], "600 K": [0.022, 0.21, 2.1, 19], "900 K": [0.019, 0.19, 1.9, 17]}, "conductivity_over_relaxation_time_by_axis_1e18_per_ohm_m_s": {"a": {"300 K": [0.00013, 0.0012, 0.0099, 0.08], "600 K": [9.6e-05, 0.00096, 0.0094, 0.1], "900 K": [0.00013, 0.0013, 0.013, 0.16]}, "b": {"300 K": [0.024, 0.24, 2.4, 20], "600 K": [0.021, 0.21, 2.1, 19], "900 K": [0.019, 0.19, 1.9, 18]}, "c": {"300 K": [0.052, 0.52, 4.9, 42], "600 K": [0.043, 0.43, 4.3, 38], "900 K": [0.038, 0.38, 3.8, 34]}}, "fermi_level_below_the_valence_band_top_eV": {"300 K": [-0.12, -0.06, 0.0, 0.12], "600 K": [-0.3, -0.18, -0.06, 0.11], "900 K": [-0.5, -0.32, -0.14, 0.08]}, "conductivity_mass_in_electron_masses": {"300 K": [1.1, 1.1, 1.2, 1.4], "600 K": [1.3, 1.3, 1.3, 1.5], "900 K": [1.5, 1.5, 1.5, 1.6]}, "seebeck_mass_in_electron_masses": {"300 K": [2.5, 2.5, 2.5, 2.6], "600 K": [2.5, 2.5, 2.4, 2.2], "900 K": [2.3, 2.3, 2.2, 2.1]}, "highest_power_factor_over_relaxation_time_1e10_W_per_m_K2_s": {"300 K": 14, "600 K": 30, "900 K": 41}, "doping_at_that_power_factor_per_cm3": {"300 K": 4e+20, "600 K": 5e+20, "900 K": 8e+20}, "seebeck_coefficient_at_that_power_factor_microvolt_per_K": {"300 K": 134, "600 K": 167, "900 K": 174}, "gap_of_these_bands_eV": 4.5}, "ground_state": {"method": "r²SCAN", "program": "dft", "energy_above_hull_meV_per_atom": 0, "magnetic_order": "none"}, "notes_on_the_results": {"notes": ["The bands are r²SCAN's, corrected by a fit to HSE06's own levels at 48 k-points. Near the edges the fit misses a point that is left out of it by about 9 meV, on average.", "The bands have a gap of 4.50 eV, against a gap of 3.44 eV in r²SCAN with spin–orbit coupling.", "Within 0.3 eV of their top, the valence bands have maxima at the zone-boundary point k = (1, 0, 0) (one valley), at Γ (one valley, 0.04 eV lower) and at Γ (one valley, 0.29 eV lower). Here k is in the reciprocal axes of the conventional cell. Valleys with a barrier of under 15 meV between them count as one.", "The values without an axis are for grains of all orientations side by side. It can conduct under 5% as well along a as it does at best, so the coefficient there is of little use."], "on_the_method": {"known_error": "In our only tests with gaps over 1 eV in r²SCAN, on three oxides and TiCoSb, whose gaps reach 2.2 eV, it fell short of all 14 measured coefficients, typically by a third."}}, "run_times": {"this_property": ["r²SCAN+SOC single point with band energies, 6 runs (18 atoms, 32 k-points): from 19 s (bands at 6 k-points) to 72 s (bands at 74 k-points) on 16 vCPUs (AMD EPYC), summing to 4.5 min.", "Gaussian-process model of a hybrid's correction to the bands, 4 runs: 2 s each on 4 vCPUs (AMD EPYC), summing to 8 s.", "HSE06+SOC single point with band energies, 3 runs (18 atoms, 16 k-points, light settings): from 5.6 min (bands at 12 k-points) to 8.1 min (bands at 18 k-points) on 16 vCPUs (AMD EPYC), summing to 21 min.", "BoltzTraP2, band interpolation and Boltzmann transport (18 atoms, 20 bands, 198 irreducible k-points): 8 s on 4 vCPUs (AMD EPYC).", "BoltzTraP2, band interpolation and search for valleys (18 atoms, 20 bands, 198 irreducible k-points): 2 s on 4 vCPUs (AMD EPYC).", "Together these used 7.0 vCPU-hours."]}}